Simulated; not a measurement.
{"film": "amorphous In–Ga oxide (In:Ga = 2:1)", "defect": "one added F", "series": "Added F atoms in amorphous In–Ga oxide (In:Ga = 2:1), from site to site", "method": "Plane-wave PAW DFT in our DFT code, at the one k-point (¼, ¼, ¼) and at the film's own fixed lattice. r²SCAN found the structures, with the middle of a smooth cutoff at 330 eV in the searches and then at 540 eV. HSE06, DD-PBE0 and HISS are single points at those structures, at 510 eV. DD-PBE0 has 1/ε∞ = 0.259 of exact exchange, by the film's calculated ε∞, and HISS is a double range-separated hybrid. An even number of electrons was relaxed without spin, and then tested for a lower magnetic state in r²SCAN, but not in the hybrids. \"HSE06, relaxed\" is no single point, but has each structure converged again in HSE06. At each charge DFT relaxed starting structures about the site. Where a first round of those gave a form of the wanted sort, with an even number of electrons, a learned potential proposed more. The lowest form of that sort was taken, which needn't be the lowest in the cell. Where hops were searched, it then settled, step by step, into any lower minimum that it reaches with its charge kept, either over less than 0.2 eV or, if that minimum is no hop away, by a way no higher than its lowest hop. The film wasn't annealed about it. Only the ion F⁻ was searched, between the film's atoms or in the place of an O that it pushes out. The first starts lay within about 3.5 Å of the chosen O, and were followed wherever they relaxed to. A formation energy has the Fermi level at the same method's conduction edge, counts F from ½F₂ at rest, and has Kumagai and Oba's correction for a charge's images. The edges are from a 2×2×2 mesh through Γ. Electrons that spread over more than a quarter of the atoms are the band's, and give no value. Atoms' charges and spins, lengths and harmonic wavenumbers are r²SCAN's, the last with all but the defect's own atoms held. A free energy adds the ideal gases, those atoms' modes and an O₂'s spin states, less the chosen O's three modes for each O of the film that those atoms include or replace, and no other change in the film's vibrations or edges. To see whether the glass itself had relaxed, each of r²SCAN's forms was undone and relaxed, which can miss a gain. A form one hop away wasn't, and may include one. It's the end of a hop that was recorded, and others may end lower. In, Ga and Zn count as bonded to O, F or N within 2.65, 2.35 and 2.5 Å, and to Cl within 0.35 more. Two anions are bonded within 2.1 Å, or 2.3 with Cl. A metal's count of O leaves out an added O₂. Its bond to O is broken or made if it passes that length by 0.15 Å on both sides. Coordinates are in Å from the middle of the defect's anions, or from the O that has most of a lone hole, as are a form's distances to the chosen site and to other forms. The film's change leaves out any atom that is added or taken out, with its bonds.", "film's_making": "The film is modelled by 8 cubic, periodic and stoichiometric cells of 180 atoms, with no surface and no hydrogen of their own. A learned potential cooled each from a melt, at 10 K/ps from 1,900 to 700 K, at no pressure. r²SCAN relaxed the cells to zero pressure, though a cube keeps a shear stress of about 1 GPa, and aged them: it put a vacancy (neutral, and +2) or a proton at each O, or a hydride beside each metal atom, relaxed, undid that and relaxed again, and kept any form that was over 0.04 eV lower with no O–O or metal–metal bond. A wider search can still find lower ones. A sputtered or ALD film isn't made so, and its structure may differ.", "known_errors": "At 30 sites of ten such defects in three compositions, r²SCAN's search was repeated with up to twice the starts and other random shakes. Of their 55 forms, 51 kept their energy within 0.05 eV. The other four differed by 0.3 to 0.5 eV (20 to 35% of r²SCAN's mean gap), two each way, so a search can miss a lower form. In cells four times as large, relaxed again in r²SCAN at the lower cutoff and with no new search, 55 formation energies moved by 0.13 eV, and 39 levels by 0.12 (root mean squares; both about 9% of that gap). Those of charged added O, of two holes and of two trapped electrons moved by up to 0.5. At the same structures, 16 r²SCAN levels differed in VASP by 0.04 eV, and 47 formation energies by 0.08 (root mean squares; 3 and 6% of that gap).", "lab_check": "No energy or level of this defect in an amorphous film was compared with a measurement, so those and their trends with composition are unchecked. In crystals, the enthalpies of making ZnF₂ and GaF₃ from their metals' oxides and F₂, with O₂ given off, were compared with measured ones, at 298 K and with r²SCAN's harmonic modes. HSE06's were 2.5% off (0.05 eV for each F; a root mean square), within our bar of 0.2 eV, r²SCAN's and DD-PBE0's 3%, and HISS's 6%. HSE06's gap of amorphous InGaZnO₄ is 21% under measured ones, and DD-PBE0's and HISS's are 8 to 9% over.", "cell": {"atoms": "In48 Ga24 O108", "side_Å": 13.19, "film's_density_g/cm³": 6.44}, "site": "cell 4, site 80, an O that was chosen at random, apart from its cell's others", "cell's_gap_eV": {"r²SCAN": 1.5, "HSE06": 2.51, "DD-PBE0": 3.29, "HISS": 3.47, "HSE06, relaxed": 2.59}, "calculated_static_permittivity_in_the_correction": 14.8, "charges": [{"charge": "−1", "starting_structures": "54", "it_is": "a fluoride ion", "its_anions": [{"atom": "F", "its_metals_(and_how_many_O_each_has)": "In at 2.21 Å (5 O), In at 2.22 Å (4 O), In at 2.65 Å (5 O)", "Bader_charge_e": -0.8}], "from_the_chosen_site_Å": 3.27, "film's_change": {"furthest_move": "O by 2.80 Å", "move_over_0.5_Å": "2 O and 1 In", "bonds_broken": "6 In–O and 1 Ga–O", "bonds_made": "5 In–O and 1 Ga–O"}, "atoms_within_3.5_Å_xyz": "F 0.00 0.00 0.00; In -1.01 -0.72 -1.83; In -1.36 1.69 0.49; In 1.09 -0.06 2.41; O -2.54 0.22 -0.78; O -0.75 -2.59 -0.64; O 0.04 2.68 -0.74; O -0.87 1.11 2.42; O 0.59 -1.96 2.08; Ga -0.86 -2.55 1.16; O 1.69 1.76 1.81; O -2.20 -1.44 1.89; O 3.02 -0.30 -1.37; O 0.59 -1.01 -3.16", "its_own_atoms'_wavenumbers_cm⁻¹": [312, 298, 190], "formation_energy_eV": {"r²SCAN": -3.18, "HSE06": -3.15, "DD-PBE0": -3.52, "HISS": -3.84, "HSE06, relaxed": -3.17}, "of_which_the_images'_correction_in_r²SCAN_eV": 0.08, "to_add_for_a_free_energy_eV": {"against": "1 bar of F₂", "100 °C": 0.32}}], "notes": ["At charge −1, the film doesn't go back once the defect is undone, but in r²SCAN stays 0.07 eV over where it began."], "note_on_the_runs": "A run of rough relaxations has up to four, with the time of all and the steps of the longest.", "run_times": ["rough r²SCAN relaxations of a search, in our DFT code, 16 runs (180 to 181 atoms): 108 to 1,802 s each on 4 vCPUs (AMD EPYC, Intel Xeon).", "relaxations with a learned potential, and not DFT (181 atoms): 9 s on one shared H100.", "r²SCAN relaxation and single point, in our DFT code, 2 runs (180 to 181 atoms): 245 to 687 s each on 8 vCPUs (AMD EPYC, Intel Xeon).", "single points in HSE06, DD-PBE0, HISS, with the search for lower states, in our DFT code (181 atoms): 49 s on one H100.", "HSE06 relaxation and single point, in our DFT code (181 atoms): 36 s on one H100.", "r²SCAN force constants by finite differences, in our DFT code, 2 runs (180 to 181 atoms): 190 to 199 s each on 8 vCPUs (AMD EPYC, Intel Xeon).", "the molecule F₂ in each method, with its modes, in our DFT code (2 atoms): 170 s on 8 vCPUs (AMD EPYC).", "rough r²SCAN relaxations of a search, in our DFT code (180 atoms): 8 s on one H200.", "r²SCAN relaxation and single point, in our DFT code (180 atoms): 13 s on one H200.", "single points in HSE06, DD-PBE0, HISS, with the search for lower states, in our DFT code (180 atoms): 53 s on one H200.", "HSE06 relaxation and single point, in our DFT code (180 atoms): 27 s on one H200.", "single points in r²SCAN, HSE06, DD-PBE0, HISS, with the search for lower states, in our DFT code (180 atoms): 131 s on one H200.", "single points in HSE06, with the search for lower states, in our DFT code (180 atoms): 43 s on one H200."]}